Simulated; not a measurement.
{"formula": "Cs3Ir2H9", "space_group": "P6_3/mmc", "property": "refractive index and optical absorption", "method": {"name": "r²SCAN by independent particles, moved to HSE06's gap, without excitons, local fields, phonons or spin–orbit coupling", "program": "dft", "known_error": "In our tests on 54 crystals with direct gaps over 1.2 eV, it missed the refractive index measured below the gap by 3% on average, while Abbe numbers were about a quarter too high, and absorption near the edge was often only half the measured."}, "notes": ["If p, d or f levels of Ir form a band edge, spin–orbit coupling mixes them, which can brighten a weak or forbidden transition, though not one that parity forbids.", "If this gap lies between the filled and the empty d levels of Ir, excitations within that shell can absorb light far below it.", "The onsets share the error of HSE06's gap. In our tests on nine compounds of Pd, Pt or Ir without moments, none an oxide, fluoride or chloride, HSE06 missed the measured gap by 0.3 eV on average, either way.", "Coordinates of k are in the reciprocal axes of the conventional cell.", "The remaining notes are on the crystal's structure and ground state.", "The gap in r²SCAN is typically 20 to 30% too narrow, by our tests."], "caution": "Some of these results are doubtful; see the notes after them.", "structure": {"cell": {"a": 6.289, "c": 15.42}, "sites": [["Cs", "2b", 0, 0, 0.25], ["Cs", "4f", "1/3", "2/3", 0.0879], ["Ir", "4f", "1/3", "2/3", 0.6681], ["H", "6h", 0.5419, 0.0838, 0.25], ["H", "12k", 0.2215, 0.443, 0.5998]], "relaxed_in": "r²SCAN", "starting_structure": "a calculated one from the Alexandria database"}, "values": {"refractive_index_at_long_wavelengths": 1.81, "electronic_permittivity": 3.27, "refractive_index_at_589_nm": 1.86, "refractive_index_at_589_nm_by_polarisation": {"across c": 1.8, "along c": 1.96}, "birefringence_at_long_wavelengths": 0.142, "birefringence_at_589_nm": 0.16, "abbe_number": 23, "onset_of_direct_absorption_at_1_per_μm_eV": 3.62, "onset_above_band_gap_eV": 0.11, "onset_of_direct_absorption_at_10_per_μm_eV": 4.15, "direct_absorption_at_589_nm_per_μm": 0, "efficiency_of_an_ideal_solar_cell_0.5_μm_thick_by_direct_absorption_percent": 0.8}, "ground_state": {"method": "r²SCAN", "program": "dft", "energy_above_hull_meV_per_atom": 0, "magnetic_order": "none"}, "notes_on_the_results": {"notes": ["Every transition is moved up by 0.91 eV, which makes the least direct gap 3.60 eV, as in HSE06. The band gap in HSE06 is 3.51 eV, and without phonons nothing is absorbed between the two.", "The transition across r²SCAN's least direct gap, at a point near k = (0.33, 0, 0), is weak: its Kane energy 2|p|²/m is 0.02 eV, as a mean over polarisations (0.03 across c and 0.00 along c). The first transition at that point whose mean Kane energy is 1 eV or more lies 1.83 eV higher.", "The polarisations' onsets lie close together: their spread, from where one reaches 1 per μm to where all do, is 0.05 eV.", "Up to 11 eV, the mean ε₂, smoothed by 0.1 eV, has peaks of 0.86 at 4.1 eV, 5.2 at 5.8 eV, 3.6 at 8.5 eV and 2.6 at 10.2 eV.", "Spin–orbit coupling, which is left out, narrows the least direct gap by 0.06 eV, and may move the onsets by as much."]}, "run_times": {"this_property": ["HSE06 single point with band energies (28 atoms, 32 k-points, bands at 4 k-points): 33 s on 16 vCPUs (AMD EPYC).", "r²SCAN single point with independent-particle optics (28 atoms, 50 k-points, 193 bands, k·p interpolation between the k-points): 79 s on 4 vCPUs (AMD EPYC).", "r²SCAN single point with independent-particle optics (28 atoms, 50 k-points, 1 k-point for the optics, 70 empty bands): 48 s on 4 vCPUs (Intel Xeon).", "Together these used 17 vCPU-minutes."]}}